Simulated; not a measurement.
{"material": "Ca(111) on O-ended PdCoO₂(0001) (delafossite structure)", "family": "metal films on ceramics with which they would react", "design": {"metal": "Ca(111)", "substrate": "PdCoO2(0001):O"}, "interface": "Ca(111) on O-ended PdCoO₂(0001) (delafossite structure)", "metal_structure": "fcc", "model": "A clean film on a clean face, at 0 K. It is strained to a common cell with at least six of its atoms to a layer, and never to a smaller one or a multiple of that, even where the two lattices match, so it usually meets the face at many different sites. The work of adhesion is the work to part them, or twice the metal's surface energy if that is less. The contact angle follows from it by the Young–Dupré equation.", "method": "r²SCAN+rVV10 with PAW at 450 eV, in the DFT code. The learned potential PET-MAD searched for the face's reconstruction and the film's placing, and DFT relaxed the lowest that it found, with the ceramic's lower half held and the film's outer layers rigid. There is no dipole correction. Each material's crystal and surface energy, and an insulator's band edges, were calculated once beforehand, and aren't among this design's timed runs.", "check_against_measurements": {"summary": "This method failed its check. On 45 pairs that would react, changes in the work of adhesion were 1.3 J/m² from those of liquid drops, mostly read at second hand, where 0.45 was allowed and predicting none gives 0.94. Under half of the large changes had the right sign. The drops' works were divided by 0.78, for temperature. A real drop lies on the products of its reaction, while this film lies on the unreacted crystal. The angle was not scored, and the height and any barrier are unchecked.", "properties": {}}, "warnings": ["This face's ending names its highest atoms, or an ionic crystal's highest cation, which needn't make up its whole outer plane."], "caution": "Some of these results are doubtful; see the notes after them.", "work_of_adhesion_J_per_m2": 1.12, "work_to_part_J_per_m2": 5.29, "work_to_part_before_sides_relax_J_per_m2": 6.14, "work_to_part_by_PET_MAD_J_per_m2": 4.61, "given_back_as_sides_relax_J_per_m2": {"film": 0.19, "ceramic": 0.66}, "contact_angle_degrees": 0, "metal_surface_energy_J_per_m2": 0.56, "ceramic_surface_energy_mean_of_both_faces_J_per_m2": 2.5, "first_layer_above_highest_ceramic_atom_angstrom": 1.49, "first_layer_to_nearest_ceramic_atom": {"Ca–Pd": {"least_angstrom": 5.56, "mean_angstrom": 5.68, "film_atoms": 7, "film_atoms_near_the_least": 7, "near_means_within_angstrom": 0.35}, "Ca–O": {"least_angstrom": 2.09, "mean_angstrom": 2.15, "film_atoms": 7, "film_atoms_near_the_least": 7, "near_means_within_angstrom": 0.35}, "Ca–Co": {"least_angstrom": 2.74, "mean_angstrom": 2.88, "film_atoms": 7, "film_atoms_near_the_least": 7, "near_means_within_angstrom": 0.35}}, "in_the_top_angstrom_of_a_cell_of_the_bare_face": "1 O and 1 Co", "area_angstrom2": 89.1, "film_principal_strains": [-0.0226, -0.0226], "angle_as_laid_between_film_shortest_in_plane_bond_and_face_shortest_repeat_degrees": 5.2, "k_mesh": [3, 3, 1], "crystals": ["PdCoO₂ is indexed in R-3m, with a = 2.814 Å, c = 17.721 Å, as DFT relaxed it. It started from the Materials Project's entry mp-18919, which PET-MAD relaxed first."], "structure_relaxed_by_PET_MAD": {"cell_angstrom": [[-9.848, 2.437, 0.0], [2.814, -9.747, 0.0], [0.0, 0.0, 32.423]], "elements": ["Pd", "Pd", "Pd", "Pd", "Pd", "Pd", "Pd", "Pd", "Pd", "Pd", "Pd", "Pd", "Pd", "O", "O", "O", "O", "O", "O", "O", "O", "O", "O", "O", "O", "O", "Co", "Co", "Co", "Co", "Co", "Co", "Co", "Co", "Co", "Co", "Co", "Co", "Co", "O", "O", "O", "O", "O", "O", "O", "O", "O", "O", "O", "O", "O", "Pd", "Pd", "Pd", "Pd", "Pd", "Pd", "Pd", "Pd", "Pd", "Pd", "Pd", "Pd", "Pd", "O", "O", "O", "O", "O", "O", "O", "O", "O", "O", "O", "O", "O", "Co", "Co", "Co", "Co", "Co", "Co", "Co", "Co", "Co", "Co", "Co", "Co", "Co", "O", "O", "O", "O", "O", "O", "O", "O", "O", "O", "O", "O", "O", "Ca", "Ca", "Ca", "Ca", "Ca", "Ca", "Ca", "Ca", "Ca", "Ca", "Ca", "Ca", "Ca", "Ca", "Ca", "Ca", "Ca", "Ca", "Ca", "Ca", "Ca", "Ca", "Ca", "Ca", "Ca", "Ca", "Ca", "Ca"], "positions_angstrom": [[-2.811, -6.494, 5.5], [-4.218, -4.057, 5.5], [-5.625, -1.62, 5.5], [-7.032, 0.816, 5.5], [0.003, -6.494, 5.5], [-1.404, -4.057, 5.5], [-2.811, -1.62, 5.5], [-4.218, 0.816, 5.5], [-7.032, -4.057, 5.5], [-8.438, -1.62, 5.5], [0.003, -1.62, 5.5], [1.41, -8.931, 5.5], [-5.625, -6.494, 5.5], [-2.813, -6.498, 7.548], [-4.22, -4.061, 7.548], [-5.627, -1.624, 7.548], [-7.034, 0.813, 7.548], [0.001, -6.498, 7.548], [-1.406, -4.061, 7.548], [-2.813, -1.624, 7.548], [-4.22, 0.813, 7.548], [-7.034, -4.061, 7.548], [-8.441, -1.624, 7.548], [0.0, -1.624, 7.548], [1.407, -8.934, 7.548], [-5.627, -6.498, 7.548], [-4.22, -7.31, 8.507], [-5.627, -4.873, 8.507], [-7.034, -2.436, 8.507], [-8.441, 0.0, 8.507], [-1.406, -7.31, 8.507], [-2.813, -4.873, 8.507], [-4.22, -2.436, 8.507], [-5.627, 0.0, 8.507], [1.407, -7.31, 8.507], [0.0, -4.873, 8.507], [-1.406, -2.436, 8.507], [-2.813, 0.0, 8.507], [-7.034, -7.31, 8.507], [-4.22, -5.686, 9.472], [-5.627, -3.249, 9.472], [-7.034, -0.812, 9.472], [-8.441, 1.624, 9.472], [-1.407, -5.686, 9.472], [-2.814, -3.249, 9.472], [-4.221, -0.812, 9.472], [-2.814, -8.123, 9.472], [1.407, -5.686, 9.472], [0.0, -3.249, 9.472], [-1.407, -0.812, 9.472], [0.0, -8.123, 9.472], [-7.034, -5.686, 9.472], [-4.226, -5.676, 11.466], [-5.629, -3.262, 11.47], [-7.041, -0.83, 11.439], [-8.462, 1.628, 11.439], [-1.409, -5.678, 11.471], [-2.821, -3.252, 11.488], [-4.218, -0.824, 11.466], [-2.809, -8.117, 11.439], [1.401, -5.696, 11.466], [-0.02, -3.256, 11.466], [-1.426, -0.815, 11.471], [-0.002, -8.119, 11.465], [-7.05, -5.687, 11.465], [-4.235, -5.659, 13.48], [-5.637, -3.275, 13.493], [-7.051, -0.852, 13.416], [-8.49, 1.639, 13.416], [-1.406, -5.67, 13.494], [-2.829, -3.253, 13.535], [-4.213, -0.834, 13.48], [-2.799, -8.107, 13.415], [1.394, -5.71, 13.486], [-0.044, -3.264, 13.482], [-1.448, -0.81, 13.494], [-0.0, -8.111, 13.486], [-7.073, -5.682, 13.485], [-2.828, -6.511, 14.399], [-4.247, -4.065, 14.469], [-5.655, -1.627, 14.4], [-7.052, 0.809, 14.315], [-0.01, -6.505, 14.431], [-1.419, -4.072, 14.471], [-2.827, -1.62, 14.47], [-4.241, 0.816, 14.391], [-7.057, -4.069, 14.429], [-8.451, -1.63, 14.392], [-0.011, -1.619, 14.4], [1.388, -8.93, 14.429], [-5.651, -6.507, 14.39], [-4.234, -7.383, 15.309], [-5.645, -4.902, 15.531], [-7.061, -2.391, 15.415], [-8.399, 0.037, 15.312], [-1.461, -7.345, 15.411], [-2.858, -4.944, 15.569], [-4.283, -2.386, 15.566], [-5.707, 0.031, 15.309], [1.39, -7.312, 15.626], [0.006, -4.86, 15.537], [-1.355, -2.423, 15.57], [-2.86, 0.01, 15.533], [-7.005, -7.326, 15.414], [-8.267, -6.938, 17.108], [-4.396, -6.195, 17.009], [-10.353, -4.014, 17.11], [-6.541, -10.434, 17.013], [-11.645, -7.749, 17.014], [-3.981, -13.43, 17.106], [-9.869, -10.561, 17.014], [-10.313, -6.146, 20.52], [-6.492, -5.785, 20.525], [-12.519, -2.996, 20.501], [-8.114, -9.267, 20.499], [-4.284, -8.921, 20.355], [-5.902, -12.401, 20.522], [-11.921, -9.628, 20.499], [-12.348, -5.218, 23.72], [-8.529, -4.87, 23.72], [-4.71, -4.522, 23.72], [-10.137, -8.351, 23.72], [-6.318, -8.003, 23.72], [-7.926, -11.484, 23.72], [-4.108, -11.136, 23.72], [-8.328, -7.075, 26.923], [-4.509, -6.727, 26.923], [-10.539, -3.942, 26.923], [-6.117, -10.208, 26.923], [-12.147, -7.423, 26.923], [-3.906, -13.341, 26.923], [-9.936, -10.556, 26.923]]}, "structure_relaxed_by_DFT": {"cell_angstrom": [[-9.848, 2.437, 0.0], [2.814, -9.747, 0.0], [0.0, 0.0, 32.423]], "elements": ["Pd", "Pd", "Pd", "Pd", "Pd", "Pd", "Pd", "Pd", "Pd", "Pd", "Pd", "Pd", "Pd", "O", "O", "O", "O", "O", "O", "O", "O", "O", "O", "O", "O", "O", "Co", "Co", "Co", "Co", "Co", "Co", "Co", "Co", "Co", "Co", "Co", "Co", "Co", "O", "O", "O", "O", "O", "O", "O", "O", "O", "O", "O", "O", "O", "Pd", "Pd", "Pd", "Pd", "Pd", "Pd", "Pd", "Pd", "Pd", "Pd", "Pd", "Pd", "Pd", "O", "O", "O", "O", "O", "O", "O", "O", "O", "O", "O", "O", "O", "Co", "Co", "Co", "Co", "Co", "Co", "Co", "Co", "Co", "Co", "Co", "Co", "Co", "O", "O", "O", "O", "O", "O", "O", "O", "O", "O", "O", "O", "O", "Ca", "Ca", "Ca", "Ca", "Ca", "Ca", "Ca", "Ca", "Ca", "Ca", "Ca", "Ca", "Ca", "Ca", "Ca", "Ca", "Ca", "Ca", "Ca", "Ca", "Ca", "Ca", "Ca", "Ca", "Ca", "Ca", "Ca", "Ca"], "positions_angstrom": [[-2.811, -6.494, 5.5], [-4.218, -4.057, 5.5], [-5.625, -1.62, 5.5], [-7.032, 0.816, 5.5], [0.003, -6.494, 5.5], [-1.404, -4.057, 5.5], [-2.811, -1.62, 5.5], [-4.218, 0.816, 5.5], [-7.032, -4.057, 5.5], [-8.438, -1.62, 5.5], [0.003, -1.62, 5.5], [1.41, -8.931, 5.5], [-5.625, -6.494, 5.5], [-2.813, -6.498, 7.548], [-4.22, -4.061, 7.548], [-5.627, -1.624, 7.548], [-7.034, 0.813, 7.548], [0.001, -6.498, 7.548], [-1.406, -4.061, 7.548], [-2.813, -1.624, 7.548], [-4.22, 0.813, 7.548], [-7.034, -4.061, 7.548], [-8.441, -1.624, 7.548], [0.0, -1.624, 7.548], [1.407, -8.934, 7.548], [-5.627, -6.498, 7.548], [-4.22, -7.31, 8.507], [-5.627, -4.873, 8.507], [-7.034, -2.436, 8.507], [-8.441, 0.0, 8.507], [-1.406, -7.31, 8.507], [-2.813, -4.873, 8.507], [-4.22, -2.436, 8.507], [-5.627, 0.0, 8.507], [1.407, -7.31, 8.507], [0.0, -4.873, 8.507], [-1.406, -2.436, 8.507], [-2.813, 0.0, 8.507], [-7.034, -7.31, 8.507], [-4.22, -5.686, 9.472], [-5.627, -3.249, 9.472], [-7.034, -0.812, 9.472], [-8.441, 1.624, 9.472], [-1.407, -5.686, 9.472], [-2.814, -3.249, 9.472], [-4.221, -0.812, 9.472], [-2.814, -8.123, 9.472], [1.407, -5.686, 9.472], [0.0, -3.249, 9.472], [-1.407, -0.812, 9.472], [0.0, -8.123, 9.472], [-7.034, -5.686, 9.472], [-4.222, -5.67, 11.466], [-5.626, -3.26, 11.473], [-7.038, -0.829, 11.438], [-8.461, 1.633, 11.439], [-1.403, -5.675, 11.473], [-2.818, -3.249, 11.49], [-4.213, -0.822, 11.466], [-2.803, -8.112, 11.438], [1.406, -5.694, 11.467], [-0.019, -3.254, 11.466], [-1.423, -0.81, 11.473], [0.002, -8.115, 11.467], [-7.047, -5.684, 11.467], [-4.224, -5.651, 13.481], [-5.627, -3.278, 13.497], [-7.04, -0.849, 13.412], [-8.482, 1.644, 13.413], [-1.392, -5.664, 13.498], [-2.82, -3.249, 13.541], [-4.2, -0.832, 13.479], [-2.789, -8.101, 13.412], [1.404, -5.708, 13.487], [-0.038, -3.261, 13.481], [-1.442, -0.803, 13.497], [0.011, -8.105, 13.486], [-7.064, -5.678, 13.487], [-2.816, -6.505, 14.404], [-4.237, -4.064, 14.486], [-5.644, -1.624, 14.402], [-7.042, 0.813, 14.309], [0.003, -6.5, 14.443], [-1.407, -4.066, 14.487], [-2.819, -1.615, 14.485], [-4.229, 0.82, 14.391], [-7.049, -4.067, 14.441], [-8.442, -1.625, 14.393], [-0.003, -1.615, 14.404], [1.398, -8.924, 14.442], [-5.64, -6.502, 14.394], [-4.226, -7.375, 15.306], [-5.634, -4.907, 15.539], [-7.052, -2.397, 15.409], [-8.391, 0.034, 15.306], [-1.442, -7.341, 15.411], [-2.847, -4.938, 15.57], [-4.27, -2.381, 15.567], [-5.692, 0.032, 15.303], [1.4, -7.31, 15.602], [0.023, -4.852, 15.541], [-1.348, -2.428, 15.57], [-2.853, 0.016, 15.537], [-7.002, -7.319, 15.414], [-8.266, -6.953, 17.136], [-4.391, -6.246, 17.062], [-10.368, -3.984, 17.139], [-6.488, -10.399, 17.061], [-11.673, -7.716, 17.056], [-3.941, -13.416, 17.136], [-9.861, -10.561, 17.047], [-10.314, -6.147, 20.467], [-6.495, -5.791, 20.471], [-12.499, -2.993, 20.449], [-8.134, -9.262, 20.444], [-4.291, -8.924, 20.274], [-5.898, -12.408, 20.47], [-11.923, -9.656, 20.442], [-12.341, -5.217, 23.658], [-8.522, -4.869, 23.658], [-4.704, -4.521, 23.658], [-10.13, -8.35, 23.658], [-6.312, -8.002, 23.658], [-7.92, -11.483, 23.658], [-4.101, -11.135, 23.658], [-8.322, -7.074, 26.861], [-4.503, -6.725, 26.861], [-10.532, -3.94, 26.861], [-6.111, -10.206, 26.861], [-12.14, -7.422, 26.861], [-3.9, -13.339, 26.861], [-9.929, -10.555, 26.861]]}, "work_of_adhesion_is_capped": "The calculated work to part is larger than the metal's own work of cohesion, so the work of adhesion is the latter. The work to part is the interface's, and a margin of under about 0.1 J/m² doesn't settle which would break first.", "notes_on_the_results": {"known_limit": "There is no Hubbard U, and no spin unless the metal is a magnet, so the oxide's metal ions at the cut face may be poorly described. ", "warnings": ["The ceramic's top, from which the height is taken, is at its highest O, and 0.27 Å above the bare face's. Of the atoms in its outer 1 Å, 7 of 13 O have risen by 0.21 to 0.27 Å and 1 of 13 Co has sunk by 0.13 Å. The rest have kept their heights within 0.1 Å.", "By PET-MAD's energies of known phases, these two would react, by 1.40 eV an atom. This is their contact before any new phase has grown."]}, "run_times": ["search of a film's placings with PET-MAD (132 atoms): 69 s on 16 vCPUs (Intel Xeon).", "r²SCAN+rVV10 relaxation of a slab, 5 runs (28 to 132 atoms): 33 to 669 s each on 16 vCPUs (Intel Xeon)."]}